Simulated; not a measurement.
{"formula": "Ni8Rh2Ge", "space_group": "C2/m", "property": "orbital make-up of the electronic states", "method": {"name": "r²SCAN, with Löwdin's projections of the states", "program": "our DFT code", "known_error": "In our tests on 61 crystals, our DFT code and VASP agreed within 0.05 eV on a centre and 1 point on a share nine times in ten, but another choice of orbitals often changes a share by 10 to 60% of itself, and typically moves a centre by 0.1 eV, or by 0.3 for an early metal's d and 0.7 for a metal's p."}, "notes": ["Our DFT code projects the states on free atoms' orbitals, made orthogonal by Löwdin's method, and our own script averages over energy, so counts and shares are approximate.", "A shell's centre is the mean energy of the middle 80% of its filled states, over all its element's atoms, and its marks are the means around their 10% and 90% points. Its count includes its share of the bonds, so a formally empty shell has one too.", "Energies are from the Fermi level, and states are counted down to −12 eV, or −17 for Ge 4s and Ge 4p. A shell may have gaps between its marks, so its centre is a mean and needn't be a level. Weight in a distant band can pull a mark far out, and the centre too.", "Densities of states are of both spins, and are converged to about 5%, except beside narrow peaks and in dips. Those at the Fermi level are averaged over about 0.1 eV, so beside a steep edge they take in its tail.", "The rest of the states lies in shells that aren't named, such as most elements' outer s, or in no orbital, as between the atoms. Most metals' empty p shells aren't projected on, so their neighbours' counts and shares take in part of that weight.", "The remaining notes are on the crystal's structure and ground state.", "r²SCAN can give a metal moments that are too large, or that the real one lacks, and can choose the wrong order."], "caution": "The crystal's structure or ground state is in some doubt; see the notes after the results.", "values": {"filled_shells": {"Ni 3d": {"electrons_per_atom": 8.8, "centre_eV": -2.18, "lower_mark_eV": -4.2, "upper_mark_eV": -0.7}, "Rh 4d": {"electrons_per_atom": 8.3, "centre_eV": -3.16, "lower_mark_eV": -5.3, "upper_mark_eV": -0.6}, "Ge 4s": {"electrons_per_atom": 1.5, "centre_eV": -10.05, "lower_mark_eV": -11.6, "upper_mark_eV": -4.3}, "Ge 4p": {"electrons_per_atom": 3.2, "centre_eV": -4.98, "lower_mark_eV": -7.2, "upper_mark_eV": -2.0}}, "states_at_the_fermi_level_per_eV_per_atom": 1.03, "mean_states_per_eV_per_atom_in_ranges_from_the_fermi_level": {"−1.5 to 0 eV": 1.73, "−0.3 to 0 eV": 1.03, "0 to 0.3 eV": 1.03, "0 to 1.5 eV": 0.65}, "shares_at_the_fermi_level_percent": {"Ni 3d": 70, "Rh 4d": 22, "Ge 4p": 2, "Ge 4s": 1, "the rest": 5}, "states_at_the_fermi_level_per_eV_per_atom_of_its_element": {"Ni 3d": 0.99, "Rh 4d": 1.23, "Ge 4s": 0.083, "Ge 4p": 0.21}}, "structure": {"cell": {"a": 12.871, "b": 3.573, "c": 5.676, "beta": 105.8}, "sites": [["Ni", "4i", 0.0878, 0, 0.4496], ["Ni", "4i", 0.1799, 0, 0.9131], ["Ni", "4i", 0.3667, 0, 0.8225], ["Ni", "4i", 0.4554, 0, 0.2756], ["Rh", "4i", 0.276, 0, 0.3584], ["Ge", "2a", 0, 0, 0]], "relaxed_in": "r²SCAN", "starting_structure": "a calculated one from the Alexandria database"}, "ground_state": {"method": "r²SCAN", "program": "our DFT code", "energy_above_hull_meV_per_atom": 74, "magnetic_order": "ferromagnetic"}, "notes_on_the_results": {"notes": ["Within 1.5 eV of the Fermi level the density of states, per eV and atom and averaged over about 0.1 eV, is highest (2.38) at −1.15 eV. Within 1.5 eV of the Fermi level it is lowest (0.35) at +1.35 eV.", "The remaining notes are on the crystal's structure and ground state.", "The ground state leaves out spin–orbit coupling, which is strong on Rh, and can change or remove the moments, and with them the order and any gap."]}, "run_times": {"this_property": ["Our DFT code, r²SCAN single point with density of states (11 atoms, 700 k-points, 4,332-point k-mesh for the density of states, spin-polarised): 6.0 min on 16 vCPUs (Intel Xeon)."]}}